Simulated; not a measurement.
{"formula": "ScZr2FeCu2Al3", "space_group": "Amm2", "property": "orbital make-up of the electronic states", "method": {"name": "r²SCAN, with Löwdin's projections of the states", "program": "our DFT code", "known_error": "In our tests on 61 crystals, our DFT code and VASP agreed within 0.05 eV on a centre and 1 point on a share nine times in ten, but another choice of orbitals often changes a share by 10 to 60% of itself, and typically moves a centre by 0.1 eV, or by 0.3 for an early metal's d and 0.7 for a metal's p."}, "notes": ["Our DFT code projects the states on free atoms' orbitals, made orthogonal by Löwdin's method, and our own script averages over energy, so counts and shares are approximate.", "A shell's centre is the mean energy of the middle 80% of its filled states, over all its element's atoms, and its marks are the means around their 10% and 90% points. Its count includes its share of the bonds, so a formally empty shell has one too.", "Energies are from the Fermi level, and states are counted down to −12 eV, or −17 for Sc 3d, Zr 4d and Al 3p. A shell may have gaps between its marks, so its centre is a mean and needn't be a level. Weight in a distant band can pull a mark far out, and the centre too.", "Densities of states are of both spins, and are converged to about 5%, except beside narrow peaks and in dips. Those at the Fermi level are averaged over about 0.1 eV, so beside a steep edge they take in its tail.", "The rest of the states lies in shells that aren't named, such as most elements' outer s, or in no orbital, as between the atoms. Most metals' empty p shells aren't projected on, so their neighbours' counts and shares take in part of that weight.", "The d shell of Sc is wide enough to take in part of the neighbours' states, so its weight in the filled states and at the Fermi level can be too high.", "The remaining notes are on the crystal's structure and ground state.", "r²SCAN puts the magnetic metals Cr, Fe and Co too low in energy beside many of their compounds, so one that has been made can seem unstable, most of all where that element is among its competing phases.", "r²SCAN can give a metal moments that are too large, or that the real one lacks, and can choose the wrong order."], "structure": {"cell": {"a": 4.113, "b": 11.048, "c": 6.547}, "sites": [["Sc", "2a", 0, 0, 0], ["Zr", "4d", 0, 0.2047, 0.3715], ["Fe", "2a", 0, 0, 0.5894], ["Cu", "4e", 0.5, 0.1653, 0.0801], ["Al", "2b", 0.5, 0, 0.3437], ["Al", "4e", 0.5, 0.1223, 0.7023]], "relaxed_in": "r²SCAN", "starting_structure": "a calculated one from the Open Quantum Materials Database"}, "values": {"filled_shells": {"Sc 3d": {"electrons_per_atom": 1.8, "centre_eV": -1.82, "lower_mark_eV": -4.6, "upper_mark_eV": -0.2}, "Zr 4d": {"electrons_per_atom": 3.2, "centre_eV": -1.8, "lower_mark_eV": -4.7, "upper_mark_eV": -0.3}, "Fe 3d": {"electrons_per_atom": 6.9, "centre_eV": -2.09, "lower_mark_eV": -3.4, "upper_mark_eV": -0.5}, "Cu 3d": {"electrons_per_atom": 9.6, "centre_eV": -3.53, "lower_mark_eV": -4.0, "upper_mark_eV": -2.7}, "Al 3p": {"electrons_per_atom": 2.5, "centre_eV": -2.89, "lower_mark_eV": -6.1, "upper_mark_eV": -0.6}}, "states_at_the_fermi_level_per_eV_per_atom": 0.56, "mean_states_per_eV_per_atom_in_ranges_from_the_fermi_level": {"−1.5 to 0 eV": 0.79, "−0.3 to 0 eV": 0.72, "0 to 0.3 eV": 0.63, "0 to 1.5 eV": 0.56}, "shares_at_the_fermi_level_percent": {"Zr 4d": 33, "Fe 3d": 20, "Al 3p": 18, "Sc 3d": 13, "Cu 3d": 5, "the rest": 12}, "states_at_the_fermi_level_per_eV_per_atom_of_its_element": {"Sc 3d": 0.66, "Zr 4d": 0.82, "Fe 3d": 1.0, "Cu 3d": 0.11, "Al 3p": 0.29}}, "ground_state": {"method": "r²SCAN", "program": "our DFT code", "energy_above_hull_meV_per_atom": 65, "magnetic_order": "antiferromagnetic"}, "notes_on_the_results": {"notes": ["Within 1.5 eV of the Fermi level the density of states, per eV and atom and averaged over about 0.1 eV, is highest (0.94) at −0.45 eV. It stays above half of that from −2.08 to +0.62 eV, which reaches beyond those 1.5 eV. Within 1.5 eV of the Fermi level it is lowest (0.31) at +0.85 eV."]}, "run_times": {"this_property": ["Our DFT code, r²SCAN single point with density of states (18 atoms, 7×7×7 k-mesh, 13×13×13 k-mesh for the density of states, spin-polarised): 3.0 min on 16 vCPUs (AMD EPYC)."]}}